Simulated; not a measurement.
{"material": "Cu₂Sb on AlN(0001)", "family": "contacts to nitride semiconductors", "design": {"semiconductor": "AlN", "face": "(0001)", "contact": "Cu2Sb"}, "name": "Cu₂Sb on AlN(0001)", "semiconductor": "AlN", "semiconductor_face": "(0001)", "contact": "Cu2Sb", "contact_structure": "relaxed from COD 9008317", "contact_space_group": "P4/nmm", "spin": "none, so any magnetic order is left out", "terminating_element": null, "segregated_element": null, "method": "Periodic cells of alternating semiconductor and contact, each with two interfaces and its own orientation of the contact, which takes the strain. The learned potential PET-MAD chose each cell's endings and arrangement. Our DFT code then relaxed all but the semiconductor's middle in r²SCAN (PAW, 480 eV). A barrier joins r²SCAN's Fermi level to the bulk's HSE06 band edges through the electrostatic potential in that middle, with spin–orbit coupling in the valence edge. It is the named face's, and the interface energy is the mean of that face's and the opposite one's. The interface energy is against the bulk semiconductor and the strained contact, whose strain energy is the learned potential's, at the chemical potentials given, which are in the middle of any range that is left free, and against the pure element for any added atoms. That with no reservoir has each cell at the potentials that favour it least, of those that the two crystals allow. A relaxation has settled once its forces are under 0.12 eV/Å and the next step promises under 0.03 eV, or once they are under 0.35 eV/Å and two steps have gained under 0.03 eV.", "check_against_measurements": {"summary": "This method failed its comparison with measurements on such contacts. Against published electron barriers of 13 contacts on GaN and AlN, it was 1.16 eV off (root mean square), though studies of n-type and p-type layers differ by more than that among themselves. Within one study, the difference between two contacts was 1.00 eV off, which is worse than the 0.42 eV of predicting none. AlGaN₂, BN, most compounds and interface energies are unchecked. That comparison came before the search was made to favour stoichiometric faces, and a rerun of most of its cases was still worse than predicting none. The calculated gaps of GaN and AlN are 3.15 and 5.61 eV, against a measured 3.43 (Liu et al., MRS Proceedings) and 6.02 (Physical Review B 82, 075208, 2010). So these values are this method's, and aren't known to be a real contact's.", "properties": {}}, "notes": ["on this polar face the barrier is rough, as the potential's slope in the semiconductor's middle is followed in a straight line to the face", "every interface is clean and at 0 K; the search lets the outer 3 to 4 Å of each crystal mix, which for a reactive metal can take up most or all of the contact, as that may be only 11 Å thick", "the search is short and can miss the lowest arrangement, and the barriers have no image lowering or band bending", "the k-mesh is shifted to leave out the zone's centre, so states at a band's very edge aren't sampled; a negative barrier means that the Fermi level lies in the band, and its size is rough", "VASP supplied the band edges' small steps from the k-mesh to the true extrema, and the spin–orbit shift", "in choosing the cells, any more or less N than a stoichiometric face has was priced at whichever end of the semiconductor's range of chemical potentials favours it least", "the search could add or remove outer atoms, so the element that meets the contact needn't be the one that usually ends this face"], "electron_barrier_eV": 2.01, "hole_barrier_eV": 3.6, "hse06_band_gap_eV": 5.61, "interface_energy_J_per_m2": 1.85, "interface_energy_with_no_reservoir_J_per_m2": 1.85, "values_are": "means over the cells", "cells_without_a_result": 0, "barrier_standard_error_eV": 0.16, "barrier_standard_error_is": "from the 0.27 eV by which such a contact's cells usually scatter", "chemical_potentials_against_the_elements_eV": {"Al": -1.63, "N": -1.63, "Cu": 0.03, "Sb": 0.03}, "cells": [{"contact_face": "(110)", "contact_strains_percent": [2.7, -5.0], "area_angstrom2": 33.4, "formula": "Al36Cu18N36Sb10", "electron_barrier_eV": 2.15, "hole_barrier_eV": 3.46, "interface_energy_J_per_m2": 1.81, "rough_electron_barrier_at_the_opposite_face_eV": 3.4, "k_mesh": [6, 4, 1], "largest_force_eV_per_angstrom": 0.04, "relaxation_settled": true, "thickest_mixed_layer_angstrom": 0.0, "contact_atoms": 28, "contact_atoms_over_3.6_angstrom_from_the_semiconductors": 20, "structure_from_the_learned_potential": {"lattice_angstrom": [[0.0, 5.38, 0.0], [-6.212, 0.0, 0.0], [0.213, -1.087, 36.94]], "species": ["Cu", "Cu", "Sb", "Sb", "Cu", "Cu", "Sb", "Sb", "Cu", "Cu", "N", "N", "N", "N", "Al", "Al", "Al", "Al", "N", "N", "N", "N", "Al", "Al", "Al", "Al", "N", "N", "N", "N", "Al", "Al", "Al", "Al", "N", "N", "N", "N", "Al", "Al", "Al", "Al", "N", "N", "N", "N", "Al", "Al", "Al", "Al", "N", "N", "N", "N", "Al", "Al", "Al", "Al", "N", "N", "N", "N", "Al", "Al", "Al", "Al", "N", "N", "N", "N", "Al", "Al", "Al", "Al", "N", "N", "N", "N", "Al", "Al", "Al", "Al", "Sb", "Sb", "Cu", "Cu", "Cu", "Cu", "Sb", "Sb", "Cu", "Cu", "Cu", "Cu", "Sb", "Sb", "Cu", "Cu", "Cu", "Cu"], "cartesian_positions_angstrom": [[-1.154, 2.695, -15.607], [-3.925, 0.005, -15.569], [-1.26, 0.006, -15.457], [-3.809, 2.694, -15.392], [-5.67, 4.035, -14.114], [-5.672, 1.356, -14.106], [-1.472, 2.687, -12.437], [-3.281, -0.012, -12.412], [-4.874, 2.707, -12.174], [-5.985, 5.376, -12.103], [-1.54, 2.686, -10.266], [-3.122, 5.374, -10.259], [-4.648, 2.688, -10.232], [-0.01, -0.002, -10.19], [-3.12, 1.804, -9.673], [-6.184, 1.78, -9.661], [-1.542, 4.492, -9.667], [-4.686, 4.461, -9.651], [-3.099, 1.788, -7.779], [-1.563, 4.476, -7.774], [-0.002, 1.799, -7.761], [-4.654, 4.483, -7.756], [-0.003, 0.0, -7.178], [-4.656, 2.688, -7.172], [-1.553, 2.688, -7.166], [-3.107, 5.378, -7.165], [-3.105, 5.38, -5.272], [-4.656, 2.688, -5.274], [-0.003, -0.001, -5.277], [-1.555, 2.688, -5.272], [-4.661, 4.482, -4.682], [0.001, 1.792, -4.682], [-1.553, 4.482, -4.678], [-3.106, 1.792, -4.677], [-4.659, 4.483, -2.781], [0.0, 1.793, -2.781], [-1.553, 4.483, -2.781], [-3.106, 1.793, -2.781], [-3.106, 5.38, -2.193], [-4.659, 2.69, -2.193], [0.0, 0.0, -2.193], [-1.553, 2.69, -2.193], [-3.106, 5.38, -0.294], [-4.659, 2.69, -0.294], [0.0, 0.0, -0.294], [-1.553, 2.69, -0.294], [-4.659, 4.483, 0.294], [0.0, 1.793, 0.294], [-1.553, 4.483, 0.294], [-3.106, 1.793, 0.294], [-4.659, 4.483, 2.193], [0.0, 1.793, 2.193], [-1.553, 4.483, 2.193], [-3.106, 1.793, 2.193], [-3.106, 5.38, 2.781], [-4.659, 2.69, 2.781], [0.0, 0.0, 2.781], [-1.553, 2.69, 2.781], [-3.106, 5.379, 4.692], [-4.662, 2.692, 4.695], [0.002, 0.001, 4.695], [-1.553, 2.689, 4.692], [-4.657, 4.484, 5.264], [-0.002, 1.794, 5.264], [-1.552, 4.483, 5.256], [-3.108, 1.794, 5.256], [-3.111, 1.797, 7.172], [-1.547, 4.486, 7.172], [-4.65, 4.483, 7.19], [-0.008, 1.793, 7.19], [-4.662, 2.685, 7.732], [-6.208, 5.374, 7.732], [-3.092, 0.009, 7.729], [-1.566, 2.698, 7.731], [-3.07, 0.021, 9.654], [-1.589, 2.711, 9.656], [-4.675, 2.671, 9.668], [-6.195, 5.361, 9.671], [-4.627, 4.476, 10.199], [-0.03, 1.788, 10.199], [-3.12, 1.796, 10.265], [-1.541, 4.486, 10.264], [-3.721, 4.285, 12.746], [-0.893, 1.604, 12.755], [-3.56, 1.612, 12.957], [-1.061, 4.309, 12.964], [-5.417, 0.267, 14.295], [-5.413, 2.96, 14.296], [-3.548, 1.607, 15.757], [-1.071, 4.3, 15.76], [-3.726, 4.299, 15.66], [-0.89, 1.612, 15.658], [-5.416, 0.261, 17.129], [-5.416, 2.954, 17.13], [-1.059, 1.608, 18.569], [-3.557, 4.295, 18.578], [-0.863, 4.297, 18.63], [-3.742, 1.604, 18.609], [-5.404, 2.944, 20.027], [-5.405, 0.27, 20.028]]}, "structure_relaxed_in_r2scan": {"lattice_angstrom": [[0.0, 5.38, 0.0], [-6.212, 0.0, 0.0], [0.133, -1.087, 36.812]], "species": ["Cu", "Cu", "Sb", "Sb", "Cu", "Cu", "Sb", "Sb", "Cu", "Cu", "N", "N", "N", "N", "Al", "Al", "Al", "Al", "N", "N", "N", "N", "Al", "Al", "Al", "Al", "N", "N", "N", "N", "Al", "Al", "Al", "Al", "N", "N", "N", "N", "Al", "Al", "Al", "Al", "N", "N", "N", "N", "Al", "Al", "Al", "Al", "N", "N", "N", "N", "Al", "Al", "Al", "Al", "N", "N", "N", "N", "Al", "Al", "Al", "Al", "N", "N", "N", "N", "Al", "Al", "Al", "Al", "N", "N", "N", "N", "Al", "Al", "Al", "Al", "Sb", "Sb", "Cu", "Cu", "Cu", "Cu", "Sb", "Sb", "Cu", "Cu", "Cu", "Cu", "Sb", "Sb", "Cu", "Cu", "Cu", "Cu"], "cartesian_positions_angstrom": [[-1.07, 2.693, -15.514], [-3.836, 0.005, -15.49], [-1.183, 0.004, -15.342], [-3.718, 2.693, -15.254], [-5.577, 4.039, -14.031], [-5.582, 1.348, -14.023], [-1.343, 2.703, -12.444], [-3.396, 0.007, -12.43], [-4.743, 2.7, -12.137], [-6.092, 5.37, -12.076], [-1.524, 2.687, -10.256], [-3.142, 5.376, -10.252], [-4.645, 2.692, -10.182], [-0.019, 0.002, -10.145], [-3.108, 1.802, -9.68], [-6.182, 1.785, -9.649], [-1.56, 4.492, -9.674], [-4.691, 4.469, -9.642], [-3.096, 1.788, -7.768], [-1.573, 4.476, -7.765], [-0.004, 1.8, -7.741], [-4.659, 4.484, -7.737], [-0.01, -0.0, -7.183], [-4.654, 2.688, -7.175], [-1.555, 2.69, -7.166], [-3.111, 5.38, -7.165], [-3.108, 5.383, -5.264], [-4.657, 2.688, -5.269], [-0.006, -0.001, -5.272], [-1.556, 2.693, -5.264], [-4.663, 4.483, -4.688], [-0.001, 1.792, -4.688], [-1.555, 4.485, -4.682], [-3.107, 1.794, -4.681], [-4.659, 4.483, -2.781], [0.0, 1.793, -2.781], [-1.553, 4.483, -2.781], [-3.106, 1.793, -2.781], [-3.106, 5.38, -2.193], [-4.659, 2.69, -2.193], [0.0, 0.0, -2.193], [-1.553, 2.69, -2.193], [-3.106, 5.38, -0.294], [-4.659, 2.69, -0.294], [0.0, 0.0, -0.294], [-1.553, 2.69, -0.294], [-4.659, 4.483, 0.294], [0.0, 1.793, 0.294], [-1.553, 4.483, 0.294], [-3.106, 1.793, 0.294], [-4.659, 4.483, 2.193], [0.0, 1.793, 2.193], [-1.553, 4.483, 2.193], [-3.106, 1.793, 2.193], [-3.106, 5.38, 2.781], [-4.659, 2.69, 2.781], [0.0, 0.0, 2.781], [-1.553, 2.69, 2.781], [-3.104, 5.379, 4.684], [-4.663, 2.691, 4.687], [0.005, 0.002, 4.687], [-1.554, 2.69, 4.684], [-4.654, 4.483, 5.272], [-0.003, 1.793, 5.273], [-1.55, 4.483, 5.263], [-3.108, 1.793, 5.263], [-3.114, 1.794, 7.162], [-1.543, 4.484, 7.163], [-4.645, 4.481, 7.184], [-0.012, 1.792, 7.184], [-4.662, 2.682, 7.755], [-6.206, 5.371, 7.755], [-3.084, 0.009, 7.757], [-1.574, 2.698, 7.756], [-3.058, 0.016, 9.658], [-1.598, 2.704, 9.658], [-4.686, 2.677, 9.671], [-6.182, 5.366, 9.67], [-4.614, 4.48, 10.212], [-0.042, 1.791, 10.21], [-3.133, 1.789, 10.322], [-1.524, 4.478, 10.319], [-3.683, 4.297, 12.76], [-0.945, 1.609, 12.766], [-3.602, 1.62, 12.906], [-1.023, 4.31, 12.896], [-5.425, 0.265, 14.274], [-5.412, 2.956, 14.275], [-3.562, 1.604, 15.698], [-1.058, 4.293, 15.697], [-3.758, 4.299, 15.706], [-0.867, 1.609, 15.698], [-5.424, 0.258, 17.116], [-5.416, 2.949, 17.116], [-1.079, 1.604, 18.587], [-3.542, 4.295, 18.6], [-0.832, 4.291, 18.594], [-3.781, 1.603, 18.563], [-5.399, 2.938, 20.03], [-5.404, 0.273, 20.03]]}}, {"contact_face": "(101)", "contact_strains_percent": [2.6, -1.9], "area_angstrom2": 58.5, "formula": "Al63Cu29N63Sb16", "electron_barrier_eV": 1.86, "hole_barrier_eV": 3.75, "interface_energy_J_per_m2": 1.91, "rough_electron_barrier_at_the_opposite_face_eV": 3.71, "k_mesh": [4, 4, 1], "largest_force_eV_per_angstrom": 0.029, "relaxation_settled": true, "thickest_mixed_layer_angstrom": 0.0, "contact_atoms": 45, "contact_atoms_over_3.6_angstrom_from_the_semiconductors": 31, "structure_from_the_learned_potential": {"lattice_angstrom": [[-1.553, 8.069, 0.0], [-6.212, -5.38, 0.0], [-1.821, -0.348, 35.863]], "species": ["Cu", "Cu", "Sb", "Sb", "Sb", "Sb", "Cu", "Cu", "Cu", "Cu", "N", "N", "N", "N", "N", "N", "N", "Al", "Al", "Al", "Al", "Al", "Al", "Al", "N", "N", "N", "N", "N", "N", "N", "Al", "Al", "Al", "Al", "Al", "Al", "Al", "N", "N", "N", "N", "N", "N", "N", "Al", "Al", "Al", "Al", "Al", "Al", "Al", "N", "N", "N", "N", "N", "N", "N", "Al", "Al", "Al", "Al", "Al", "Al", "Al", "N", "N", "N", "N", "N", "N", "N", "Al", "Al", "Al", "Al", "Al", "Al", "Al", "N", "N", "N", "N", "N", "N", "N", "Al", "Al", "Al", "Al", "Al", "Al", "Al", "N", "N", "N", "N", "N", "N", "N", "Al", "Al", "Al", "Al", "Al", "Al", "Al", "N", "N", "N", "N", "N", "N", "N", "Al", "Al", "Al", "Al", "Al", "Al", "Al", "N", "N", "N", "N", "N", "N", "N", "Al", "Al", "Al", "Al", "Al", "Al", "Al", "Cu", "Sb", "Sb", "Sb", "Sb", "Cu", "Cu", "Cu", "Cu", "Cu", "Cu", "Cu", "Cu", "Sb", "Sb", "Sb", "Sb", "Cu", "Cu", "Cu", "Cu", "Cu", "Cu", "Cu", "Cu", "Sb", "Sb", "Sb", "Sb", "Cu", "Cu", "Cu", "Cu", "Cu", "Cu"], "cartesian_positions_angstrom": [[-2.482, 5.143, -14.138], [-1.844, 1.054, -13.891], [-4.507, 0.852, -13.418], [-4.258, -2.764, -12.435], [-1.704, 7.652, -12.454], [-1.563, 3.109, -12.425], [-4.384, 3.084, -12.156], [-2.839, -0.516, -12.111], [-6.65, 0.015, -12.216], [-3.171, 5.353, -11.968], [-4.65, -2.707, -10.288], [-1.557, 2.707, -10.274], [-0.012, -0.009, -10.282], [-4.653, 2.702, -10.237], [-3.091, -0.018, -10.219], [-6.23, -0.007, -10.257], [-3.11, 5.379, -10.046], [-3.124, 1.773, -9.704], [-4.666, -0.877, -9.71], [-6.214, -3.595, -9.714], [-6.187, 1.781, -9.708], [-4.652, 4.456, -9.607], [-1.569, -0.895, -9.602], [-1.539, 4.505, -9.607], [-6.212, -3.588, -7.81], [-3.102, 1.794, -7.783], [-4.663, -0.903, -7.788], [-6.214, 1.793, -7.787], [-4.68, 4.481, -7.722], [-1.542, -0.881, -7.719], [-1.542, 4.467, -7.725], [-3.113, 0.002, -7.179], [-4.66, 2.681, -7.176], [-6.205, 0.002, -7.174], [-3.107, 5.378, -7.17], [-1.554, 2.676, -7.17], [-7.751, 2.694, -7.167], [-4.671, -2.683, -7.168], [-4.667, -2.688, -5.271], [-6.208, 0.002, -5.273], [-3.111, -0.0, -5.275], [-4.658, 2.684, -5.274], [0.007, 0.005, -5.271], [-1.551, 2.68, -5.272], [-3.106, 5.378, -5.268], [-6.212, -3.587, -4.674], [-1.552, 4.481, -4.686], [-4.66, -0.896, -4.679], [-6.21, 1.792, -4.679], [-1.553, -0.896, -4.688], [-3.107, 1.79, -4.68], [-4.66, 4.481, -4.687], [-6.212, -3.586, -2.781], [-1.553, 4.483, -2.781], [-4.659, -0.897, -2.781], [-6.212, 1.793, -2.781], [-1.553, -0.897, -2.781], [-3.106, 1.793, -2.781], [-4.659, 4.483, -2.781], [-4.659, -2.69, -2.193], [-6.212, 0.0, -2.193], [-3.106, 0.0, -2.193], [-4.659, 2.69, -2.193], [0.0, 0.0, -2.193], [-1.553, 2.69, -2.193], [-3.106, 5.38, -2.193], [-4.659, -2.69, -0.294], [-6.212, 0.0, -0.294], [-3.106, 0.0, -0.294], [-4.659, 2.69, -0.294], [0.0, 0.0, -0.294], [-1.553, 2.69, -0.294], [-3.106, 5.38, -0.294], [-6.212, -3.586, 0.294], [-1.553, 4.483, 0.294], [-4.659, -0.897, 0.294], [-6.212, 1.793, 0.294], [-1.553, -0.897, 0.294], [-3.106, 1.793, 0.294], [-4.659, 4.483, 0.294], [-6.212, -3.586, 2.193], [-1.553, 4.483, 2.193], [-4.659, -0.897, 2.193], [-6.212, 1.793, 2.193], [-1.553, -0.897, 2.193], [-3.106, 1.793, 2.193], [-4.659, 4.483, 2.193], [-4.659, -2.69, 2.781], [-6.212, 0.0, 2.781], [-3.106, 0.0, 2.781], [-4.659, 2.69, 2.781], [0.0, 0.0, 2.781], [-1.553, 2.69, 2.781], [-3.106, 5.38, 2.781], [-4.662, -2.694, 4.694], [-6.213, 0.001, 4.698], [-3.103, 0.002, 4.696], [-4.658, 2.694, 4.691], [-0.001, 0.003, 4.694], [-1.548, 2.686, 4.697], [-3.109, 5.38, 4.694], [-6.21, -3.589, 5.275], [-1.559, 4.479, 5.254], [-4.655, -0.902, 5.25], [-6.212, 1.8, 5.253], [-1.549, -0.897, 5.261], [-3.108, 1.799, 5.257], [-4.662, 4.484, 5.263], [-4.648, -0.904, 7.163], [-6.212, 1.801, 7.169], [-3.112, 1.81, 7.173], [-1.564, 4.475, 7.174], [-1.543, -0.898, 7.185], [-4.665, 4.49, 7.187], [-6.207, -3.593, 7.222], [-6.208, -0.002, 7.672], [-3.101, 0.016, 7.707], [-4.669, 2.699, 7.741], [-3.112, 5.378, 7.735], [-1.56, 2.688, 7.742], [-7.759, 2.672, 7.76], [-4.651, -2.68, 7.757], [-6.21, -0.019, 9.556], [-3.091, 0.042, 9.603], [-4.696, 2.717, 9.674], [-3.114, 5.365, 9.678], [-1.552, 2.69, 9.697], [-7.751, 2.642, 9.734], [-4.648, -2.653, 9.732], [-1.538, 4.501, 10.164], [-6.205, -3.602, 10.2], [-4.645, -0.827, 10.208], [-1.6, -0.904, 10.245], [-6.175, 1.721, 10.254], [-3.146, 1.811, 10.27], [-4.656, 4.491, 10.301], [-4.497, 0.537, 12.348], [-6.989, 0.066, 12.722], [-2.495, -1.119, 12.836], [-3.262, 2.741, 12.902], [-6.067, -3.879, 12.895], [-5.03, 4.597, 12.952], [-5.012, -1.546, 13.726], [-5.813, 2.324, 13.657], [-1.999, 7.363, 14.412], [-1.212, 3.262, 14.46], [-4.0, 0.692, 14.725], [-6.486, 0.217, 15.327], [-5.512, -3.72, 15.4], [-2.805, 4.979, 16.01], [-1.852, 1.002, 16.178], [-5.401, 2.509, 16.316], [-4.589, -1.443, 16.366], [-1.662, 7.244, 17.004], [-0.874, 3.348, 17.066], [-3.255, 2.765, 17.796], [-2.449, -1.255, 17.812], [-5.488, -3.876, 17.892], [-6.159, 0.233, 17.853], [-1.577, 0.997, 18.843], [-2.274, 5.003, 18.596], [-4.834, 4.568, 19.293], [-4.101, 0.546, 19.384], [-7.494, 1.95, 19.729], [-6.672, -2.173, 19.826], [-2.275, -1.143, 20.329], [-3.036, 2.772, 20.34], [-5.438, 2.65, 21.276], [-4.6, -1.526, 21.361], [-1.234, 1.034, 21.455], [-2.028, 5.033, 21.033]]}, "structure_relaxed_in_r2scan": {"lattice_angstrom": [[-1.553, 8.069, 0.0], [-6.212, -5.38, 0.0], [-1.964, -0.444, 35.9]], "species": ["Cu", "Cu", "Sb", "Sb", "Sb", "Sb", "Cu", "Cu", "Cu", "Cu", "N", "N", "N", "N", "N", "N", "N", "Al", "Al", "Al", "Al", "Al", "Al", "Al", "N", "N", "N", "N", "N", "N", "N", "Al", "Al", "Al", "Al", "Al", "Al", "Al", "N", "N", "N", "N", "N", "N", "N", "Al", "Al", "Al", "Al", "Al", "Al", "Al", "N", "N", "N", "N", "N", "N", "N", "Al", "Al", "Al", "Al", "Al", "Al", "Al", "N", "N", "N", "N", "N", "N", "N", "Al", "Al", "Al", "Al", "Al", "Al", "Al", "N", "N", "N", "N", "N", "N", "N", "Al", "Al", "Al", "Al", "Al", "Al", "Al", "N", "N", "N", "N", "N", "N", "N", "Al", "Al", "Al", "Al", "Al", "Al", "Al", "N", "N", "N", "N", "N", "N", "N", "Al", "Al", "Al", "Al", "Al", "Al", "Al", "N", "N", "N", "N", "N", "N", "N", "Al", "Al", "Al", "Al", "Al", "Al", "Al", "Cu", "Sb", "Sb", "Sb", "Sb", "Cu", "Cu", "Cu", "Cu", "Cu", "Cu", "Cu", "Cu", "Sb", "Sb", "Sb", "Sb", "Cu", "Cu", "Cu", "Cu", "Cu", "Cu", "Cu", "Cu", "Sb", "Sb", "Sb", "Sb", "Cu", "Cu", "Cu", "Cu", "Cu", "Cu"], "cartesian_positions_angstrom": [[-2.323, 5.3, -14.065], [-1.828, 1.11, -13.874], [-4.483, 0.862, -13.432], [-4.276, -2.671, -12.398], [-1.74, 7.644, -12.456], [-1.538, 3.162, -12.403], [-4.399, 3.088, -12.123], [-2.811, -0.504, -12.114], [-6.614, 0.04, -12.189], [-3.184, 5.309, -11.95], [-4.65, -2.698, -10.254], [-1.554, 2.713, -10.25], [-0.01, -0.005, -10.28], [-4.656, 2.706, -10.204], [-3.086, -0.018, -10.198], [-6.226, 0.0, -10.218], [-3.108, 5.375, -10.017], [-3.121, 1.775, -9.705], [-4.662, -0.868, -9.696], [-6.215, -3.592, -9.708], [-6.189, 1.786, -9.703], [-4.652, 4.463, -9.598], [-1.565, -0.896, -9.606], [-1.538, 4.507, -9.596], [-6.213, -3.589, -7.795], [-3.103, 1.796, -7.772], [-4.661, -0.901, -7.768], [-6.218, 1.795, -7.771], [-4.682, 4.483, -7.706], [-1.539, -0.881, -7.71], [-1.542, 4.468, -7.706], [-3.109, 0.004, -7.182], [-4.662, 2.683, -7.179], [-6.205, 0.004, -7.174], [-3.107, 5.379, -7.175], [-1.555, 2.676, -7.169], [-7.752, 2.695, -7.165], [-4.672, -2.683, -7.166], [-4.669, -2.687, -5.262], [-6.209, 0.004, -5.265], [-3.11, -0.0, -5.27], [-4.658, 2.684, -5.268], [0.007, 0.006, -5.262], [-1.552, 2.68, -5.264], [-3.107, 5.379, -5.262], [-6.213, -3.586, -4.677], [-1.553, 4.482, -4.694], [-4.66, -0.894, -4.685], [-6.209, 1.794, -4.684], [-1.553, -0.896, -4.693], [-3.108, 1.79, -4.686], [-4.661, 4.482, -4.694], [-6.212, -3.586, -2.781], [-1.553, 4.483, -2.781], [-4.659, -0.897, -2.781], [-6.212, 1.793, -2.781], [-1.553, -0.897, -2.781], [-3.106, 1.793, -2.781], [-4.659, 4.483, -2.781], [-4.659, -2.69, -2.193], [-6.212, 0.0, -2.193], [-3.106, 0.0, -2.193], [-4.659, 2.69, -2.193], [0.0, 0.0, -2.193], [-1.553, 2.69, -2.193], [-3.106, 5.38, -2.193], [-4.659, -2.69, -0.294], [-6.212, 0.0, -0.294], [-3.106, 0.0, -0.294], [-4.659, 2.69, -0.294], [0.0, 0.0, -0.294], [-1.553, 2.69, -0.294], [-3.106, 5.38, -0.294], [-6.212, -3.586, 0.294], [-1.553, 4.483, 0.294], [-4.659, -0.897, 0.294], [-6.212, 1.793, 0.294], [-1.553, -0.897, 0.294], [-3.106, 1.793, 0.294], [-4.659, 4.483, 0.294], [-6.212, -3.586, 2.193], [-1.553, 4.483, 2.193], [-4.659, -0.897, 2.193], [-6.212, 1.793, 2.193], [-1.553, -0.897, 2.193], [-3.106, 1.793, 2.193], [-4.659, 4.483, 2.193], [-4.659, -2.69, 2.781], [-6.212, 0.0, 2.781], [-3.106, 0.0, 2.781], [-4.659, 2.69, 2.781], [0.0, 0.0, 2.781], [-1.553, 2.69, 2.781], [-3.106, 5.38, 2.781], [-4.661, -2.694, 4.686], [-6.212, 0.001, 4.691], [-3.101, 0.003, 4.689], [-4.657, 2.694, 4.684], [0.001, 0.004, 4.689], [-1.546, 2.686, 4.69], [-3.108, 5.381, 4.687], [-6.208, -3.588, 5.284], [-1.558, 4.479, 5.26], [-4.653, -0.902, 5.254], [-6.21, 1.8, 5.26], [-1.546, -0.896, 5.267], [-3.106, 1.801, 5.264], [-4.661, 4.486, 5.269], [-4.645, -0.903, 7.152], [-6.209, 1.8, 7.162], [-3.11, 1.812, 7.169], [-1.562, 4.474, 7.165], [-1.542, -0.898, 7.177], [-4.664, 4.492, 7.177], [-6.204, -3.592, 7.215], [-6.205, -0.005, 7.688], [-3.1, 0.015, 7.721], [-4.668, 2.704, 7.761], [-3.11, 5.375, 7.755], [-1.556, 2.688, 7.764], [-7.755, 2.671, 7.781], [-4.645, -2.676, 7.782], [-6.206, -0.024, 9.556], [-3.085, 0.042, 9.603], [-4.694, 2.721, 9.671], [-3.108, 5.365, 9.672], [-1.55, 2.686, 9.697], [-7.748, 2.647, 9.727], [-4.644, -2.65, 9.723], [-1.535, 4.502, 10.189], [-6.197, -3.6, 10.224], [-4.641, -0.821, 10.243], [-1.594, -0.905, 10.262], [-6.171, 1.717, 10.267], [-3.147, 1.815, 10.29], [-4.649, 4.496, 10.354], [-4.466, 0.533, 12.369], [-6.95, 0.091, 12.721], [-2.48, -1.148, 12.848], [-3.28, 2.752, 12.907], [-6.066, -3.87, 12.901], [-5.054, 4.61, 12.879], [-5.019, -1.544, 13.76], [-5.8, 2.344, 13.741], [-1.992, 7.409, 14.434], [-1.229, 3.299, 14.48], [-4.012, 0.724, 14.77], [-6.487, 0.256, 15.347], [-5.537, -3.665, 15.387], [-2.86, 5.008, 15.979], [-1.837, 1.023, 16.192], [-5.424, 2.56, 16.372], [-4.606, -1.433, 16.379], [-1.676, 7.231, 17.048], [-0.89, 3.383, 17.086], [-3.242, 2.746, 17.853], [-2.469, -1.236, 17.794], [-5.522, -3.865, 17.883], [-6.181, 0.246, 17.922], [-1.59, 0.943, 18.869], [-2.322, 5.038, 18.538], [-4.839, 4.514, 19.418], [-4.098, 0.48, 19.429], [-7.463, 1.919, 19.79], [-6.72, -2.241, 19.898], [-2.255, -1.21, 20.307], [-3.099, 2.684, 20.413], [-5.488, 2.688, 21.436], [-4.613, -1.574, 21.346], [-1.321, 0.941, 21.52], [-2.08, 4.967, 20.966]]}}, {"contact_face": "(001)", "contact_strains_percent": [-1.3, -5.0], "area_angstrom2": 75.2, "formula": "Al81Cu59N81Sb29", "electron_barrier_eV": 2.02, "hole_barrier_eV": 3.59, "interface_energy_J_per_m2": 1.83, "rough_electron_barrier_at_the_opposite_face_eV": 3.27, "k_mesh": [6, 2, 1], "largest_force_eV_per_angstrom": 0.017, "relaxation_settled": true, "thickest_mixed_layer_angstrom": 0.0, "contact_atoms": 88, "contact_atoms_over_3.6_angstrom_from_the_semiconductors": 70, "structure_from_the_learned_potential": {"lattice_angstrom": [[0.0, 5.38, 0.0], [-13.977, -2.69, 0.0], [-1.58, -1.07, 41.319]], "species": ["Cu", "Cu", "Cu", "Cu", "Cu", "Cu", "Cu", "Cu", "Cu", "Cu", "Sb", "Sb", "Sb", "Sb", "Cu", "Cu", "Cu", "Cu", "Cu", "N", "N", "N", "N", "N", "N", "N", "N", "N", "Al", "Al", "Al", "Al", "Al", "Al", "Al", "Al", "Al", "N", "N", "N", "N", "N", "N", "N", "N", "N", "Al", "Al", "Al", "Al", "Al", "Al", "Al", "Al", "Al", "N", "N", "N", "N", "N", "N", "N", "N", "N", "Al", "Al", "Al", "Al", "Al", "Al", "Al", "Al", "Al", "N", "N", "N", "N", "N", "N", "N", "N", "N", "Al", "Al", "Al", "Al", "Al", "Al", "Al", "Al", "Al", "N", "N", "N", "N", "N", "N", "N", "N", "N", "Al", "Al", "Al", "Al", "Al", "Al", "Al", "Al", "Al", "N", "N", "N", "N", "N", "N", "N", "N", "N", "Al", "Al", "Al", "Al", "Al", "Al", "Al", "Al", "Al", "N", "N", "N", "N", "N", "N", "N", "N", "N", "Al", "Al", "Al", "Al", "Al", "Al", "Al", "Al", "Al", "N", "N", "N", "N", "N", "N", "N", "N", "N", "Al", "Al", "Al", "Al", "Al", "Al", "Al", "Al", "Al", "N", "N", "N", "N", "N", "N", "N", "N", "N", "Al", "Al", "Al", "Al", "Al", "Al", "Al", "Al", "Al", "Sb", "Sb", "Sb", "Sb", "Cu", "Cu", "Cu", "Cu", "Sb", "Cu", "Cu", "Cu", "Cu", "Cu", "Cu", "Cu", "Cu", "Cu", "Cu", "Cu", "Cu", "Cu", "Cu", "Cu", "Sb", "Sb", "Sb", "Sb", "Sb", "Sb", "Sb", "Sb", "Sb", "Sb", "Cu", "Cu", "Cu", "Cu", "Cu", "Cu", "Cu", "Cu", "Cu", "Cu", "Cu", "Cu", "Cu", "Cu", "Cu", "Cu", "Cu", "Cu", "Cu", "Cu", "Sb", "Sb", "Sb", "Sb", "Sb", "Sb", "Sb", "Sb", "Sb", "Sb", "Cu", "Cu", "Cu", "Cu", "Cu"], "cartesian_positions_angstrom": [[-6.978, 1.36, -14.143], [-1.245, 3.99, -14.185], [-12.702, -1.281, -14.186], [-4.077, 4.091, -14.159], [-12.711, 1.303, -14.188], [-9.871, 1.411, -14.157], [-6.986, -1.33, -14.14], [-1.234, 1.407, -14.178], [-9.871, -1.391, -14.154], [-4.1, 1.295, -14.149], [-11.329, 2.697, -12.408], [-2.641, 0.012, -12.407], [-5.243, 2.712, -12.373], [-8.738, 0.014, -12.368], [-13.976, 2.667, -12.242], [-7.871, 2.7, -12.199], [-6.118, 0.021, -12.193], [-12.651, 0.019, -12.122], [-1.352, 2.708, -12.119], [-3.071, -0.003, -10.284], [-10.906, 2.687, -10.285], [-9.28, -0.003, -10.264], [-4.697, 2.688, -10.265], [-13.976, -2.69, -10.226], [-7.788, 2.689, -10.206], [-6.19, -0.0, -10.203], [-12.425, -0.0, -10.196], [-1.555, 2.69, -10.192], [-10.886, -0.877, -9.693], [-3.093, 1.812, -9.692], [-4.656, -0.881, -9.679], [-9.321, 1.808, -9.68], [-13.978, -0.91, -9.667], [-12.471, 1.772, -9.645], [-1.506, 4.463, -9.644], [-6.257, 1.769, -9.632], [-7.719, -0.922, -9.632], [-10.855, -0.904, -7.794], [-3.121, 1.785, -7.792], [-4.643, 4.477, -7.784], [-9.334, 1.788, -7.785], [-1.556, 4.488, -7.754], [-12.419, 1.797, -7.755], [0.0, 1.79, -7.752], [-6.214, 1.796, -7.748], [-7.763, -0.896, -7.748], [-1.554, 2.686, -7.183], [-12.422, -0.005, -7.183], [-9.319, -0.002, -7.169], [-4.657, 2.688, -7.168], [-6.203, -0.003, -7.169], [-10.875, 2.69, -7.166], [-3.102, 0.0, -7.166], [-7.775, 2.686, -7.168], [-13.976, -2.685, -7.163], [-12.418, -0.002, -5.279], [-9.32, 0.0, -5.274], [-10.868, 2.691, -5.272], [-6.206, -0.004, -5.273], [-7.77, 2.687, -5.272], [-3.108, 0.002, -5.272], [-4.657, 2.69, -5.274], [-0.0, -0.004, -5.265], [-1.559, 2.686, -5.279], [0.0, 1.793, -4.686], [-10.872, -0.897, -4.677], [-12.424, 1.79, -4.682], [-7.765, -0.897, -4.682], [-9.32, 1.792, -4.676], [-4.656, 4.482, -4.676], [-6.212, 1.792, -4.682], [-1.554, 4.48, -4.682], [-3.105, 1.794, -4.677], [0.0, 1.793, -2.781], [-10.871, -0.897, -2.781], [-12.424, 1.793, -2.781], [-7.765, -0.897, -2.781], [-9.318, 1.793, -2.781], [-4.659, 4.483, -2.781], [-6.212, 1.793, -2.781], [-1.553, 4.483, -2.781], [-3.106, 1.793, -2.781], [-12.424, 0.0, -2.193], [-9.318, 0.0, -2.193], [-10.871, 2.69, -2.193], [-6.212, 0.0, -2.193], [-7.765, 2.69, -2.193], [-3.106, 0.0, -2.193], [-4.659, 2.69, -2.193], [0.0, 0.0, -2.193], [-1.553, 2.69, -2.193], [-12.424, 0.0, -0.294], [-9.318, 0.0, -0.294], [-10.871, 2.69, -0.294], [-6.212, 0.0, -0.294], [-7.765, 2.69, -0.294], [-3.106, 0.0, -0.294], [-4.659, 2.69, -0.294], [0.0, 0.0, -0.294], [-1.553, 2.69, -0.294], [0.0, 1.793, 0.294], [-10.871, -0.897, 0.294], [-12.424, 1.793, 0.294], [-7.765, -0.897, 0.294], [-9.318, 1.793, 0.294], [-4.659, 4.483, 0.294], [-6.212, 1.793, 0.294], [-1.553, 4.483, 0.294], [-3.106, 1.793, 0.294], [0.0, 1.793, 2.193], [-10.871, -0.897, 2.193], [-12.424, 1.793, 2.193], [-7.765, -0.897, 2.193], [-9.318, 1.793, 2.193], [-4.659, 4.483, 2.193], [-6.212, 1.793, 2.193], [-1.553, 4.483, 2.193], [-3.106, 1.793, 2.193], [-12.424, 0.0, 2.781], [-9.318, 0.0, 2.781], [-10.871, 2.69, 2.781], [-6.212, 0.0, 2.781], [-7.765, 2.69, 2.781], [-3.106, 0.0, 2.781], [-4.659, 2.69, 2.781], [0.0, 0.0, 2.781], [-1.553, 2.69, 2.781], [-12.426, -0.001, 4.694], [-9.315, 0.002, 4.696], [-10.87, 2.69, 4.69], [-6.213, -0.0, 4.69], [-7.768, 2.691, 4.696], [-3.103, 0.001, 4.698], [-4.656, 2.689, 4.694], [-0.003, 0.001, 4.698], [-1.553, 2.688, 4.701], [0.001, 1.793, 5.265], [-10.87, -0.897, 5.252], [-12.423, 1.794, 5.253], [-7.762, -0.895, 5.26], [-9.321, 1.795, 5.261], [-4.66, 4.484, 5.252], [-6.213, 1.793, 5.252], [-1.553, 4.481, 5.263], [-3.107, 1.793, 5.265], [-4.658, -0.892, 7.165], [-6.216, 1.795, 7.166], [-12.424, 1.798, 7.167], [-10.867, -0.895, 7.166], [-7.758, -0.893, 7.19], [-9.324, 1.796, 7.19], [-1.553, 4.474, 7.194], [-3.11, 1.794, 7.2], [-13.973, -0.896, 7.201], [-9.322, -0.004, 7.72], [-7.762, 2.687, 7.719], [-4.677, 2.702, 7.724], [-3.112, -0.009, 7.73], [-12.405, 0.012, 7.726], [-13.971, 2.681, 7.73], [-6.198, 0.011, 7.733], [-1.553, 2.681, 7.738], [-10.884, 2.701, 7.734], [-4.697, 2.711, 9.639], [-12.386, 0.02, 9.641], [-9.309, -0.005, 9.66], [-7.774, 2.683, 9.66], [-3.105, -0.015, 9.663], [-6.188, 0.016, 9.66], [-0.003, 5.362, 9.664], [-10.897, 2.707, 9.661], [-1.554, 2.657, 9.722], [-9.34, 1.797, 10.154], [-7.746, -0.893, 10.154], [-13.925, -0.908, 10.162], [-3.16, 1.783, 10.164], [-1.555, 4.474, 10.21], [-4.658, 4.482, 10.296], [-6.227, 1.792, 10.29], [-12.427, 1.791, 10.297], [-10.856, -0.897, 10.294], [-4.29, 1.57, 12.728], [-12.815, -1.12, 12.733], [-9.925, 1.605, 12.827], [-7.187, -1.083, 12.831], [-10.135, -1.074, 12.892], [-6.972, 1.615, 12.895], [-4.357, 4.287, 12.881], [-12.744, 1.597, 12.883], [-1.563, 4.371, 12.942], [-2.972, 2.959, 14.651], [-0.162, 2.961, 14.655], [-8.565, 2.973, 14.658], [-8.556, 0.285, 14.66], [-5.709, 2.973, 14.677], [-11.402, 0.281, 14.68], [-5.728, 0.258, 14.686], [-11.381, 2.95, 14.689], [-2.983, 0.308, 14.683], [-0.151, 0.308, 14.685], [-4.348, 1.627, 16.37], [-1.567, 4.326, 16.354], [-9.944, 1.621, 16.368], [-7.171, -1.068, 16.366], [-12.768, -1.062, 16.374], [-7.143, 1.626, 16.531], [-4.354, 4.313, 16.565], [-12.756, 1.624, 16.567], [-9.968, -1.064, 16.534], [-1.568, 1.642, 16.538], [-4.382, 1.626, 19.042], [-1.568, 4.321, 19.033], [-9.937, 1.627, 19.046], [-7.172, -1.063, 19.045], [-12.73, -1.063, 19.043], [-7.159, 1.626, 19.242], [-4.383, 4.316, 19.245], [-12.726, 1.627, 19.246], [-9.948, -1.063, 19.244], [-1.567, 1.632, 19.216], [-5.781, 0.28, 20.933], [-2.983, 2.973, 20.901], [-11.333, 0.282, 20.932], [-8.556, 2.971, 20.94], [-0.159, 0.282, 20.9], [-5.781, 2.973, 20.933], [-2.982, 0.283, 20.901], [-11.332, 2.972, 20.932], [-8.556, 0.282, 20.94], [-0.158, 2.974, 20.9], [-4.366, 1.624, 22.605], [-1.57, 4.315, 22.557], [-9.943, 1.625, 22.638], [-7.17, -1.065, 22.64], [-12.748, -1.065, 22.601], [-7.154, 1.626, 22.83], [-4.371, 4.315, 22.799], [-12.742, 1.626, 22.795], [-9.957, -1.064, 22.829], [-1.568, 1.627, 22.746], [-4.333, 1.625, 25.286], [-1.567, 4.32, 25.198], [-9.94, 1.633, 25.318], [-7.176, -1.06, 25.321], [-12.775, -1.057, 25.281], [-7.097, 1.632, 25.52], [-4.296, 4.321, 25.474], [-12.814, 1.632, 25.467], [-10.016, -1.057, 25.519], [-1.567, 1.629, 25.364]]}, "structure_relaxed_in_r2scan": {"lattice_angstrom": [[0.0, 5.38, 0.0], [-13.977, -2.69, 0.0], [-1.574, -1.083, 41.35]], "species": ["Cu", "Cu", "Cu", "Cu", "Cu", "Cu", "Cu", "Cu", "Cu", "Cu", "Sb", "Sb", "Sb", "Sb", "Cu", "Cu", "Cu", "Cu", "Cu", "N", "N", "N", "N", "N", "N", "N", "N", "N", "Al", "Al", "Al", "Al", "Al", "Al", "Al", "Al", "Al", "N", "N", "N", "N", "N", "N", "N", "N", "N", "Al", "Al", "Al", "Al", "Al", "Al", "Al", "Al", "Al", "N", "N", "N", "N", "N", "N", "N", "N", "N", "Al", "Al", "Al", "Al", "Al", "Al", "Al", "Al", "Al", "N", "N", "N", "N", "N", "N", "N", "N", "N", "Al", "Al", "Al", "Al", "Al", "Al", "Al", "Al", "Al", "N", "N", "N", "N", "N", "N", "N", "N", "N", "Al", "Al", "Al", "Al", "Al", "Al", "Al", "Al", "Al", "N", "N", "N", "N", "N", "N", "N", "N", "N", "Al", "Al", "Al", "Al", "Al", "Al", "Al", "Al", "Al", "N", "N", "N", "N", "N", "N", "N", "N", "N", "Al", "Al", "Al", "Al", "Al", "Al", "Al", "Al", "Al", "N", "N", "N", "N", "N", "N", "N", "N", "N", "Al", "Al", "Al", "Al", "Al", "Al", "Al", "Al", "Al", "N", "N", "N", "N", "N", "N", "N", "N", "N", "Al", "Al", "Al", "Al", "Al", "Al", "Al", "Al", "Al", "Sb", "Sb", "Sb", "Sb", "Cu", "Cu", "Cu", "Cu", "Sb", "Cu", "Cu", "Cu", "Cu", "Cu", "Cu", "Cu", "Cu", "Cu", "Cu", "Cu", "Cu", "Cu", "Cu", "Cu", "Sb", "Sb", "Sb", "Sb", "Sb", "Sb", "Sb", "Sb", "Sb", "Sb", "Cu", "Cu", "Cu", "Cu", "Cu", "Cu", "Cu", "Cu", "Cu", "Cu", "Cu", "Cu", "Cu", "Cu", "Cu", "Cu", "Cu", "Cu", "Cu", "Cu", "Sb", "Sb", "Sb", "Sb", "Sb", "Sb", "Sb", "Sb", "Sb", "Sb", "Cu", "Cu", "Cu", "Cu", "Cu"], "cartesian_positions_angstrom": [[-6.975, 1.36, -14.115], [-1.239, 3.985, -14.171], [-12.725, -1.259, -14.173], [-4.038, 4.09, -14.118], [-12.728, 1.293, -14.183], [-9.914, 1.406, -14.12], [-6.994, -1.327, -14.114], [-1.226, 1.432, -14.179], [-9.91, -1.367, -14.117], [-4.071, 1.322, -14.117], [-11.373, 2.706, -12.399], [-2.597, 0.039, -12.399], [-5.246, 2.723, -12.354], [-8.73, 0.022, -12.353], [-13.974, 2.659, -12.218], [-7.822, 2.691, -12.148], [-6.156, 0.01, -12.145], [-12.671, 0.032, -12.106], [-1.319, 2.691, -12.104], [-3.069, 0.001, -10.272], [-10.907, 2.691, -10.271], [-9.289, 0.0, -10.239], [-4.688, 2.69, -10.239], [-13.976, -2.688, -10.189], [-7.788, 2.693, -10.164], [-6.188, 0.004, -10.162], [-12.426, 0.004, -10.169], [-1.552, 2.694, -10.168], [-10.886, -0.878, -9.691], [-3.091, 1.812, -9.689], [-4.649, -0.88, -9.678], [-9.327, 1.809, -9.678], [-13.977, -0.906, -9.663], [-12.467, 1.777, -9.642], [-1.509, 4.467, -9.643], [-6.25, 1.778, -9.627], [-7.727, -0.912, -9.626], [-10.856, -0.905, -7.776], [-3.121, 1.785, -7.775], [-4.639, 4.479, -7.768], [-9.337, 1.789, -7.768], [-1.558, 4.488, -7.738], [-12.419, 1.798, -7.738], [0.0, 1.791, -7.735], [-6.213, 1.8, -7.73], [-7.764, -0.89, -7.73], [-1.555, 2.685, -7.186], [-12.421, -0.004, -7.186], [-9.321, 0.0, -7.168], [-4.656, 2.69, -7.168], [-6.2, -0.001, -7.174], [-10.875, 2.692, -7.164], [-3.101, 0.002, -7.164], [-7.777, 2.689, -7.174], [-13.977, -2.686, -7.168], [-12.419, -0.002, -5.272], [-9.32, 0.002, -5.266], [-10.869, 2.693, -5.263], [-6.207, -0.002, -5.268], [-7.77, 2.687, -5.268], [-3.108, 0.003, -5.263], [-4.657, 2.692, -5.266], [-0.0, -0.003, -5.261], [-1.558, 2.688, -5.272], [0.0, 1.793, -4.692], [-10.872, -0.895, -4.682], [-12.424, 1.791, -4.688], [-7.764, -0.897, -4.688], [-9.32, 1.794, -4.681], [-4.657, 4.483, -4.681], [-6.212, 1.793, -4.688], [-1.553, 4.481, -4.687], [-3.105, 1.795, -4.682], [0.0, 1.793, -2.781], [-10.871, -0.897, -2.781], [-12.424, 1.793, -2.781], [-7.765, -0.897, -2.781], [-9.318, 1.793, -2.781], [-4.659, 4.483, -2.781], [-6.212, 1.793, -2.781], [-1.553, 4.483, -2.781], [-3.106, 1.793, -2.781], [-12.424, 0.0, -2.193], [-9.318, 0.0, -2.193], [-10.871, 2.69, -2.193], [-6.212, 0.0, -2.193], [-7.765, 2.69, -2.193], [-3.106, 0.0, -2.193], [-4.659, 2.69, -2.193], [0.0, 0.0, -2.193], [-1.553, 2.69, -2.193], [-12.424, 0.0, -0.294], [-9.318, 0.0, -0.294], [-10.871, 2.69, -0.294], [-6.212, 0.0, -0.294], [-7.765, 2.69, -0.294], [-3.106, 0.0, -0.294], [-4.659, 2.69, -0.294], [0.0, 0.0, -0.294], [-1.553, 2.69, -0.294], [0.0, 1.793, 0.294], [-10.871, -0.897, 0.294], [-12.424, 1.793, 0.294], [-7.765, -0.897, 0.294], [-9.318, 1.793, 0.294], [-4.659, 4.483, 0.294], [-6.212, 1.793, 0.294], [-1.553, 4.483, 0.294], [-3.106, 1.793, 0.294], [0.0, 1.793, 2.193], [-10.871, -0.897, 2.193], [-12.424, 1.793, 2.193], [-7.765, -0.897, 2.193], [-9.318, 1.793, 2.193], [-4.659, 4.483, 2.193], [-6.212, 1.793, 2.193], [-1.553, 4.483, 2.193], [-3.106, 1.793, 2.193], [-12.424, 0.0, 2.781], [-9.318, 0.0, 2.781], [-10.871, 2.69, 2.781], [-6.212, 0.0, 2.781], [-7.765, 2.69, 2.781], [-3.106, 0.0, 2.781], [-4.659, 2.69, 2.781], [0.0, 0.0, 2.781], [-1.553, 2.69, 2.781], [-12.428, -0.001, 4.684], [-9.316, 0.002, 4.685], [-10.873, 2.69, 4.679], [-6.21, 0.0, 4.679], [-7.767, 2.692, 4.685], [-3.102, 0.002, 4.69], [-4.655, 2.689, 4.684], [-0.004, 0.002, 4.69], [-1.553, 2.689, 4.693], [-0.0, 1.794, 5.277], [-10.872, -0.896, 5.258], [-12.425, 1.794, 5.261], [-7.761, -0.894, 5.263], [-9.322, 1.796, 5.264], [-4.658, 4.484, 5.261], [-6.211, 1.793, 5.258], [-1.553, 4.48, 5.275], [-3.106, 1.793, 5.277], [-4.658, -0.894, 7.157], [-6.215, 1.795, 7.154], [-12.426, 1.796, 7.158], [-10.869, -0.895, 7.155], [-7.756, -0.891, 7.17], [-9.328, 1.799, 7.171], [-1.554, 4.472, 7.19], [-3.111, 1.793, 7.195], [-13.973, -0.897, 7.196], [-9.321, -0.002, 7.73], [-7.762, 2.688, 7.73], [-4.68, 2.702, 7.756], [-3.115, -0.012, 7.759], [-12.403, 0.012, 7.756], [-13.969, 2.678, 7.76], [-6.195, 0.01, 7.753], [-1.554, 2.679, 7.772], [-10.888, 2.7, 7.754], [-4.702, 2.702, 9.651], [-12.382, 0.013, 9.652], [-9.307, 0.004, 9.637], [-7.777, 2.693, 9.637], [-3.109, -0.019, 9.666], [-6.189, 0.01, 9.654], [0.0, 5.361, 9.666], [-10.895, 2.7, 9.655], [-1.554, 2.659, 9.727], [-9.333, 1.801, 10.165], [-7.751, -0.889, 10.164], [-13.92, -0.912, 10.201], [-3.164, 1.777, 10.2], [-1.554, 4.482, 10.239], [-4.663, 4.475, 10.358], [-6.247, 1.783, 10.32], [-12.422, 1.786, 10.359], [-10.837, -0.905, 10.321], [-4.277, 1.577, 12.733], [-12.829, -1.11, 12.739], [-9.93, 1.61, 12.803], [-7.172, -1.086, 12.805], [-10.134, -1.068, 12.882], [-6.972, 1.614, 12.881], [-4.407, 4.292, 12.916], [-12.694, 1.608, 12.917], [-1.565, 4.386, 12.945], [-2.979, 2.97, 14.663], [-0.157, 2.972, 14.659], [-8.542, 2.968, 14.642], [-8.562, 0.277, 14.637], [-5.726, 2.961, 14.718], [-11.378, 0.27, 14.722], [-5.763, 0.264, 14.718], [-11.342, 2.955, 14.716], [-3.0, 0.293, 14.685], [-0.129, 0.297, 14.687], [-4.323, 1.618, 16.395], [-1.563, 4.337, 16.363], [-9.913, 1.622, 16.391], [-7.193, -1.07, 16.393], [-12.787, -1.059, 16.396], [-7.147, 1.623, 16.537], [-4.37, 4.309, 16.556], [-12.738, 1.628, 16.553], [-9.956, -1.071, 16.537], [-1.568, 1.643, 16.526], [-4.4, 1.618, 19.069], [-1.567, 4.312, 19.057], [-9.928, 1.618, 19.091], [-7.178, -1.068, 19.092], [-12.711, -1.067, 19.069], [-7.151, 1.623, 19.295], [-4.376, 4.308, 19.263], [-12.731, 1.623, 19.262], [-9.959, -1.071, 19.294], [-1.568, 1.622, 19.224], [-5.779, 0.267, 20.974], [-2.981, 2.965, 20.918], [-11.329, 0.288, 20.973], [-8.553, 2.966, 20.99], [-0.152, 0.281, 20.916], [-5.779, 2.976, 20.976], [-2.985, 0.281, 20.92], [-11.329, 2.958, 20.975], [-8.555, 0.276, 20.994], [-0.151, 2.966, 20.917], [-4.362, 1.624, 22.617], [-1.567, 4.314, 22.564], [-9.949, 1.622, 22.694], [-7.16, -1.066, 22.695], [-12.748, -1.065, 22.612], [-7.154, 1.626, 22.897], [-4.357, 4.312, 22.855], [-12.755, 1.623, 22.852], [-9.953, -1.072, 22.896], [-1.566, 1.624, 22.769], [-4.323, 1.618, 25.322], [-1.567, 4.314, 25.258], [-9.918, 1.626, 25.416], [-7.194, -1.072, 25.416], [-12.786, -1.062, 25.317], [-7.092, 1.625, 25.596], [-4.292, 4.314, 25.541], [-12.82, 1.629, 25.536], [-10.022, -1.062, 25.594], [-1.566, 1.625, 25.374]]}}], "run_times": ["structure search with the learned potential PET-MAD, 3 runs (100 to 250 atoms): 529 to 1,102 s each on 16 vCPUs (AMD EPYC, Intel Xeon).", "r²SCAN relaxation in our DFT code, 3 runs (100 to 250 atoms): 212 to 2,137 s each on 16 vCPUs (Intel Xeon).", "r²SCAN single point in our DFT code (100 atoms): 404 s on 16 vCPUs (Intel Xeon).", "r²SCAN single point in our DFT code, 2 runs (171 to 250 atoms): 290 to 862 s each on 16 vCPUs (Intel Xeon)."]}